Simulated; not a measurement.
{"material": "amorphous As₃₇Te₃₅Se₂₈", "family": "selector and phase-change alloys", "design": {"base": "As", "second": "Te", "second_percent": 35, "third": "Se", "third_percent": 28, "fourth": null, "fourth_percent": 0}, "nominal_atomic_percent": {"As": 37.0, "Se": 28.0, "Te": 35.0}, "method": "One cell of this glass, which learned potentials quenched from the melt and DFT then relaxed. One cell's values scatter about the glass's. The melts were cooled under a load, which was chosen to bring six trial glasses near their measured densities. So fast a quench leaves more disorder than a real glass has, and the composition may really crystallise or unmix. VASP then calculated the cells in r²SCAN+rVV10 at one k-point, without spin. A cell counts as relaxed if no force is over 0.15 eV/Å. A learned potential proposes how the ions follow a strain or a field, and directions in which it slides are pinned. That can leave one cell's modulus a fifth too high. The moduli are Voigt's averages, an upper bound. Neighbours are counted within 0.4 Å of the sum of their covalent radii but not across four-membered rings, and their means are over the atoms. The mean bond length averages each kind of bond's median. The formation energy is from the elements' crystals and molecules, whose runs had their own cutoff and k-meshes, with no correction. The electrons' responses are plain r²SCAN's. The spectrum is of independent electrons on a finer mesh, with the empty bands raised by HSE06's shift. Tauc's line is fitted where α is 100,000 to 400,000 per cm. The index is at 1550 nm, from that spectrum alone. The index leaves out the defects' absorption, below the Tauc gap or under 0.25 eV in r²SCAN. A nearly gapless cell's index can be a fifth from the others'.", "check_against_measurements": {"summary": "Against measurements on chalcogenide films and glasses, this method's mean error, and its root-mean-square error in a change, were: density 3% low and 4% (32 cases, and 1 with no value); Young's modulus 14% low and 20% (32 cases); index 7% high and 11% (18 cases); dielectric constant κ 4% high and 24% (8 cases, and 2 with no value); Tauc gap 22% low and 29% (27 cases). Over amorphous materials of all sorts, they were 1% high and 2% for 50 bond lengths, and 1% high and 13% for 53 coordination numbers. Between like materials the Tauc gap did no better than predicting no change. There were too few cases to judge dielectric constant κ. No formation energy or thermal conductivity was compared.", "properties": {"density": {"bar": "met", "least_change_taken_as_resolved": "10%"}, "Young's modulus": {"bar": "missed, with an error in a change of 20%, against a bar of 13% and 44% for predicting no change", "least_change_taken_as_resolved": "22%"}, "refractive index": {"bar": "missed, with an error in a change of 11%, against a bar of 3.5% and 22% for predicting no change", "least_change_taken_as_resolved": "13%"}, "mean bond length": {"bar": "missed, with an error in a change of 2.7% among films, against a bar of 2% and 22% for predicting no change", "least_change_taken_as_resolved": "4%"}, "mean coordination number": {"bar": "missed, with an error in a change of 13% (15% among films), against a bar of 10% and 69% for predicting no change", "least_change_taken_as_resolved": "17%"}}, "failed": {"Tauc gap, between like materials": "an error in a change of 29%, against a bar of 9% and 24% for predicting no change"}}, "doubts": ["Its gap in r²SCAN is under 0.25 eV on the spectrum's finer mesh, and defect levels often inflate such a cell's ε∞, which here is 13.2."], "atoms_in_the_cell": {"As": 36, "Se": 27, "Te": 34}, "density_g_per_cm3": 4.983, "youngs_modulus_gpa": 16.473, "mean_coordination": 2.392, "mean_bond_length_angstrom": 2.562, "formation_energy_ev_per_atom": 0.059, "static_dielectric_constant": 20.77, "refractive_index": 3.649, "tauc_gap_ev": 1.05, "bulk_modulus_gpa": 13.91, "shear_modulus_gpa": 6.323, "electronic_dielectric_constant": 13.183, "hse06_gap_between_levels_at_gamma_ev": 0.506, "failures": [], "structure_from_the_learned_potential": {"cubic_cell_side_angstrom": 14.368, "positions_angstrom": {"As": [[12.851, 3.067, 2.391], [14.092, 1.139, 7.176], [8.945, 2.682, 7.47], [7.942, 7.969, 11.04], [1.264, 2.701, 6.049], [5.1, 13.554, 12.686], [0.197, 10.643, 10.39], [5.159, 12.799, 9.091], [13.164, 7.823, 12.648], [13.929, 11.244, 3.304], [3.047, 6.757, 2.195], [8.17, 8.814, 14.341], [10.824, 4.192, 10.818], [2.767, 8.132, 7.727], [3.019, 5.89, 8.719], [8.536, 3.397, 3.544], [8.327, 13.778, 10.397], [7.964, 9.653, 5.685], [14.025, 8.362, 5.351], [7.769, 2.61, 9.669], [11.366, 10.13, 0.633], [8.913, 7.026, 3.39], [10.202, 5.025, 4.398], [3.284, 11.417, 3.403], [0.29, 0.038, 1.306], [7.143, 1.754, 0.232], [0.307, 8.031, 7.752], [3.353, 0.5, 2.748], [2.44, 8.615, 12.341], [1.562, 4.068, 0.592], [14.275, 3.812, 10.112], [11.505, 9.547, 7.623], [4.144, 12.849, 1.538], [0.507, 8.103, 10.878], [2.385, 5.901, 4.479], [10.118, 2.381, 1.9]], "Se": [[11.766, 5.177, 2.134], [4.727, 0.297, 10.578], [5.542, 0.939, 3.649], [5.723, 8.85, 10.465], [9.301, 2.706, 14.058], [13.137, 0.377, 5.119], [3.286, 7.957, 5.387], [8.741, 9.922, 12.265], [13.295, 10.063, 13.484], [11.722, 7.84, 5.88], [12.308, 9.507, 2.783], [8.472, 4.692, 10.613], [12.09, 11.529, 6.212], [14.356, 6.184, 4.445], [10.351, 13.027, 11.426], [5.829, 10.369, 6.522], [7.381, 14.034, 13.355], [1.995, 13.387, 4.204], [0.94, 3.409, 2.817], [12.917, 12.839, 1.768], [0.336, 10.445, 7.99], [7.198, 7.461, 5.016], [6.836, 11.812, 10.538], [6.366, 14.212, 7.573], [9.278, 0.099, 2.091], [3.909, 4.727, 1.296], [10.543, 7.936, 0.403]], "Te": [[11.013, 2.237, 9.092], [10.437, 11.806, 4.285], [4.167, 6.871, 11.099], [7.658, 6.482, 13.219], [1.849, 2.219, 10.754], [9.102, 13.224, 7.919], [11.182, 8.107, 10.869], [2.045, 12.972, 14.284], [5.407, 5.484, 7.496], [5.197, 3.067, 5.246], [8.979, 9.2, 8.096], [5.73, 3.196, 12.95], [8.796, 5.176, 6.908], [3.483, 1.655, 6.906], [9.245, 14.311, 4.665], [13.009, 3.332, 13.863], [5.28, 9.655, 13.877], [3.823, 1.283, 13.807], [1.299, 5.31, 11.747], [2.73, 10.864, 11.076], [1.477, 10.048, 2.008], [0.392, 4.687, 7.605], [11.878, 6.026, 9.236], [5.275, 9.195, 2.192], [0.853, 6.632, 0.79], [11.566, 12.503, 9.183], [13.261, 0.637, 13.48], [12.045, 2.73, 5.094], [6.003, 12.576, 5.148], [5.345, 3.525, 9.465], [7.046, 11.28, 2.763], [7.341, 5.301, 2.165], [0.572, 14.148, 10.49], [1.402, 13.597, 7.86]]}}, "structure_relaxed_by_dft": {"cubic_cell_side_angstrom": 14.511, "positions_angstrom": {"As": [[13.229, 2.69, 2.716], [0.081, 1.001, 7.274], [8.746, 2.643, 7.509], [8.073, 8.211, 11.259], [1.579, 2.62, 6.101], [5.14, 13.786, 12.834], [0.178, 10.554, 10.863], [5.312, 12.805, 9.223], [13.305, 7.674, 12.92], [13.971, 11.856, 3.086], [3.183, 6.916, 2.332], [8.207, 8.654, 0.231], [11.072, 4.048, 10.635], [2.541, 8.173, 7.915], [2.869, 5.9, 8.835], [8.451, 3.367, 3.383], [8.458, 13.869, 10.436], [7.916, 9.598, 5.508], [14.015, 8.543, 5.493], [7.772, 2.775, 9.832], [11.44, 10.091, 0.619], [8.81, 7.053, 3.545], [9.908, 4.999, 4.605], [3.234, 11.874, 3.355], [0.196, 0.351, 1.001], [7.311, 1.742, 0.283], [0.071, 8.1, 7.94], [3.361, 0.78, 2.538], [2.503, 8.786, 12.896], [1.799, 4.084, 0.832], [0.085, 3.154, 9.99], [11.377, 9.433, 7.594], [4.063, 13.196, 1.378], [0.638, 8.167, 11.319], [2.295, 6.128, 4.588], [10.347, 2.499, 1.947]], "Se": [[11.836, 4.474, 1.81], [5.054, 0.267, 10.619], [5.578, 1.199, 3.468], [5.718, 8.718, 10.669], [9.486, 2.605, 14.217], [13.075, 0.426, 5.498], [3.079, 8.198, 5.568], [8.814, 9.956, 12.789], [13.486, 9.894, 13.81], [11.686, 7.874, 5.761], [12.415, 10.003, 2.891], [8.806, 4.847, 10.452], [11.97, 11.516, 6.397], [14.396, 6.363, 4.564], [10.44, 13.241, 11.589], [5.858, 10.65, 6.124], [7.423, 14.188, 13.512], [1.89, 13.962, 4.027], [0.972, 3.564, 3.046], [12.998, 13.189, 1.267], [0.033, 10.455, 8.413], [6.938, 7.463, 5.0], [7.005, 11.842, 10.633], [6.541, 14.215, 7.676], [9.041, 14.125, 2.41], [3.997, 4.737, 1.756], [10.758, 7.866, 0.671]], "Te": [[11.014, 2.169, 8.765], [10.62, 12.196, 4.262], [4.248, 7.008, 11.849], [7.94, 6.492, 13.269], [2.199, 1.616, 10.313], [9.303, 13.135, 8.039], [11.453, 8.016, 11.034], [1.936, 13.33, 14.226], [5.2, 5.577, 7.623], [5.273, 3.16, 5.235], [8.813, 9.141, 7.944], [5.948, 3.321, 13.199], [8.823, 5.209, 7.006], [3.811, 1.736, 7.063], [9.179, 0.031, 4.92], [13.567, 4.025, 13.612], [5.448, 9.777, 14.309], [3.889, 1.465, 13.777], [1.107, 4.76, 11.808], [2.773, 10.889, 11.332], [1.424, 10.402, 2.139], [0.653, 4.522, 7.736], [12.232, 6.031, 9.315], [5.239, 9.753, 2.513], [1.061, 6.617, 0.757], [11.642, 12.391, 9.434], [13.334, 1.272, 13.405], [12.288, 2.844, 5.193], [6.182, 13.022, 5.028], [5.47, 4.057, 9.964], [6.962, 12.09, 2.359], [7.431, 5.393, 2.022], [1.021, 13.715, 10.018], [1.574, 13.393, 7.244]]}}, "run_times": ["melt and quench on a learned NEP in LAMMPS, and an anneal on PET-MAD-S 1.6, 6 runs (97 to 103 atoms): 909 to 1,019 s each on 4 vCPUs (AMD EPYC).", "r²SCAN+rVV10 relaxation in VASP, 6 runs (97 to 103 atoms): 550 to 4,424 s each on 16 vCPUs (AMD EPYC, Intel Xeon).", "r²SCAN response to a field in VASP, 4 runs (97 to 103 atoms): 1,950 to 2,925 s each on 16 vCPUs (AMD EPYC, Intel Xeon).", "r²SCAN+rVV10 force constants in VASP, 4 runs (97 to 103 atoms): 756 to 966 s each on 16 vCPUs (AMD EPYC).", "r²SCAN+rVV10 elastic constants in VASP, 6 runs (97 to 103 atoms): 542 to 1,889 s each on 16 vCPUs (AMD EPYC, Intel Xeon).", "HSE06 levels in VASP, 4 runs (97 to 103 atoms): 151 to 319 s each on 16 vCPUs (AMD EPYC, Intel Xeon).", "r²SCAN optical spectrum in VASP, 4 runs (97 to 103 atoms): 415 to 866 s each on 16 vCPUs (AMD EPYC, Intel Xeon)."]}